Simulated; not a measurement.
{"formula": "CaAu3Sn2", "space_group": "C2/m", "property": "Mössbauer parameters", "of": {"nucleus": "119Sn"}, "method": {"name": "r²SCAN", "program": "dft", "known_error": "In our tests its isomer shifts missed 27 measured ones by 0.12 mm/s on average, and its splittings were typically a quarter off, and too large for tin(II)."}, "notes": ["The parameters are for atoms at rest. Velocities are for the γ ray of 23.87 keV. The splitting has the sign of eQVzz, for the excited level's tabulated quadrupole moment Q of −132 mb (Stone, IAEA, INDC(NDS)-0833, 2021). A site's number counts its element's sites in the structure's order.", "The isomer shift is against CaSnO₃ or SnO₂, from the density at the nucleus by a straight line that is fitted to the measured shifts of 27 sites. How well it ranks similar crystals hasn't been tested.", "Spin–orbit coupling is left out, which can move the gradients at and beside Au and Sn. In our tests it moved some heavy elements' by next to nothing, and Bi's in Bi₂Se₃ by over half."], "values": {"sites": {"Sn1": {"isomer_shift_mm_per_s": 2.04, "quadrupole_splitting_mm_per_s": 0.99, "Vzz_1e21_V_per_m2": -11.8, "asymmetry": 0.24, "Vzz_axis": "at 34° to its shortest bond (to Au)"}, "Sn2": {"isomer_shift_mm_per_s": 1.97, "quadrupole_splitting_mm_per_s": -0.91, "Vzz_1e21_V_per_m2": 10.3, "asymmetry": 0.64, "Vzz_axis": "at 64° to its shortest bond (to Au)"}}, "mean_isomer_shift_mm_per_s": 2.01}, "structure": {"cell": {"a": 17.119, "b": 4.679, "c": 6.871, "beta": 105.42}, "sites": [["Ca", "4i", 0.1208, 0, 0.1637], ["Au", "4i", 0.0674, 0, 0.6842], ["Au", "4i", 0.3083, 0, 0.0699], ["Au", "4i", 0.3627, 0, 0.5032], ["Sn", "4i", 0.2299, 0, 0.675], ["Sn", "4i", 0.4874, 0, 0.2094]], "relaxed_in": "r²SCAN", "starting_structure": "a calculated one from the Alexandria database"}, "ground_state": {"method": "r²SCAN", "program": "dft", "energy_above_hull_meV_per_atom": 24, "magnetic_order": "none"}, "notes_on_the_results": {"notes": ["By Löwdin's projections, Sn1's valence shell holds 1.59 s and 3.02 p electrons, of which the p orbital along the axis of Vzz holds 1.11 electrons, and the two across it 0.96 each on average; Sn2's valence shell holds 1.53 s and 3.06 p electrons, of which the p orbital along the axis of Vzz holds 0.88 electrons, and the two across it 1.09 each on average. These counts move charge from anions to cations, so they compare only between sites with like neighbours, and to about 0.03 electron. In our tests such counts followed large changes of a gradient, but not always those of about 10%. In a few test crystals an s electron was worth about +3.6 mm/s of shift, and a p electron −0.4."]}, "run_times": {"this_property": ["r²SCAN single point with electric field gradients, 2 runs (12 atoms): 17 s (405 k-points) and 32 s (768 k-points) on 16 vCPUs (AMD EPYC).", "r²SCAN single point (12 atoms, 405 k-points): 35 s on 16 vCPUs (AMD EPYC).", "Together these used 22 vCPU-minutes."]}}